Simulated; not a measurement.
{"film": "amorphous InGaZnO₄", "defect": "one H in an oxygen vacancy", "method": "Plane-wave PAW DFT in VASP 6.6.1, with the potentials In_d, Ga_d_GW, Zn, O and H, at 450 eV, in a periodic amorphous cell of about 72 metal atoms, made self-consistent at the one k-point (¼, ¼, ¼). Each run begins with a rough one in PBEsol, which in a charged cell gives a BRMIX warning, as it starts from neutral atoms. Every run is a single point at a structure that r²SCAN relaxed in our DFT code, in a cell that a learned potential had quenched. A defect's structure is a minimum from a search about one site. It needn't be the lowest there, nor its charge the stable one. The cell has one defect for about 100 O, and a uniform background cancels any charge. Its O are matched to the perfect film's by the least movement, which also names any vacant site, and a distance from the defect is from the nearest of that site and its H. r²SCAN and LAK are meta-GGAs, and HSE06 is a screened hybrid. A hyperfine coupling, as ESR or ENDOR sees it, is between the cell's one unpaired electron and a nucleus, with the atoms at rest, scalar relativity and no spin–orbit coupling. It has an isotropic (Fermi contact) part and a dipolar one, and its principal values include both. The core's polarisation is included for O, and left out for the metals. The nuclear g-factors are 5.586 for ¹H, −0.758 for ¹⁷O, 1.231 for ¹¹⁵In, 1.344 for ⁶⁹Ga and 0.350 for ⁶⁷Zn, from PySCF's table. An atom's spin is that within its own sphere, so the atoms' spins add up to less than one, and H's small sphere holds only about 37% of a neutral H atom's. The spread is the share of the atoms over which the spin lies, by the participation ratio of their spins' sizes. The pattern's standard deviation is that in field of all the ESR lines together, resolved splittings included, from the couplings of all the cell's In, Ga and H, taken as those isotopes, over all directions, at a g of 2 and in a much greater field. It isn't one line's width, and where one nucleus gives most of it, ESR may see separate lines. In, Ga and Zn count as bonded to O within 2.65, 2.35 and 2.5 Å, and to H within 2.45, 2.2 and 2.25, and H to O within 1.3.", "film's_making": "The film is modelled by 8 cubic, periodic and stoichiometric cells of 168 atoms, with no surface and no hydrogen of their own. A learned potential cooled each from a melt, at 10 K/ps from 1,900 to 700 K, at no pressure. r²SCAN relaxed the cells to zero pressure, though a cube keeps a shear stress of about 1 GPa, and aged them: it put a vacancy (neutral, and +2) or a proton at each O, or a hydride beside each metal atom, relaxed, undid that and relaxed again, and kept any form that was over 0.04 eV lower with no O–O or metal–metal bond. A wider search can still find lower ones. A sputtered or ALD film isn't made so, and its structure may differ.", "known_errors": "Such a form is almost never the stable one, and many sites have none. Of about 2,100, 99% lay over the mean of the two neighbouring charges in HSE06, and a neutral H atom by 1.7 to 3.2 eV. In eight small radicals in r²SCAN, each element's largest principal values were on average within 3% of those of PySCF with all electrons. In another, whose spin lies in a p orbital of O, r²SCAN's isotropic part there was 50% too large, and HSE06's 4%. At a Zn with spin in its d shell, the core's term that is left out can exceed the isotropic coupling. In six defects' cells in r²SCAN, four k-points moved the largest isotropic coupling by at most 3%, though in three the gap closed, so a larger cell, which wasn't tried, might not hold the electron so. LAK's and HSE06's values are at r²SCAN's structure, and would differ at their own. No second code has repeated a film.", "lab_check": "Against the largest principal values at ten nuclei, of interstitial Zn in ZnSe, H in CaF₂, muonium in MgO and the radicals ZnH, GaO and InO, HSE06's median miss was 5%, with eight within 30%, which passes our bars of 15% and three quarters. r²SCAN's was 5%, and LAK's 6%. But the only Ga and In among them, in GaO and InO, were 46 and 68% too small in HSE06, 30 and 44% in r²SCAN, and 10 and 12% in LAK. We found no measured coupling of a vacancy, or in a film.", "series": "Hyperfine couplings: single H atoms in oxygen vacancies in amorphous InGaZnO₄", "cell": {"name": "cell 5, site 89", "atoms_with_no_defect": "In24 Ga24 Zn24 O96", "side_Å": 12.84, "film's_density_g/cm³": 5.84}, "charge": "0", "hydrogen_is": "H on metal", "metals_about_the_vacant_site_in_the_perfect_film": "InZn3", "atoms_within_4_Å_of_the_defect_or_described_below,_by_their_numbers_in_this_cell,_xyz_in_Å": "the vacant site: 0.88 -0.02 0.22; H 167: 0.00 0.00 0.00; In 16: 1.56 -1.31 0.95; Zn 56: -0.54 0.24 -1.54; Zn 61: -0.16 0.60 2.02; O 163: -2.06 0.13 1.66; O 153: 0.87 -2.55 -0.59; O 85: 0.62 2.05 -1.66; O 98: -0.52 2.47 1.54; Zn 66: 2.16 0.95 -2.30; O 88: -1.76 -1.39 -1.98; O 135: 2.59 2.21 1.32; O 155: 3.68 -0.81 1.02; Ga 37: -0.91 -2.70 -0.99; O 118: 0.79 -0.40 -3.03; In 4: 0.93 3.20 0.17; O 130: 3.19 -1.07 -1.82; Zn 54: -2.40 1.97 1.02; O 159: 0.94 -2.75 2.40; O 82: -1.94 -2.87 0.52; Zn 53: 4.20 1.17 0.51; O 102: -1.67 1.14 -3.01; In 19: -3.33 -1.30 0.84; O 77: 3.71 1.84 -1.45; O 81: -0.33 0.04 3.85; O 97: 2.73 -0.33 3.60; Ga 30: 2.06 -1.80 -3.07; In 0: 1.88 -4.18 3.65", "about_this_form": ["In r²SCAN this form's highest filled level lies over the conduction edge or within 0.3 eV of it, so in a larger cell the band may take its electrons."], "electrons": "one more than O²⁻, OH⁻, H⁻ and H₂ need", "spin's_spread": {"r²SCAN": 0.049, "LAK": 0.046, "HSE06": 0.041}, "atom_with_the_most_spin_in_its_sphere": {"r²SCAN": "In 16", "LAK": "In 16", "HSE06": "In 16"}, "nuclei,_which_are_any_H_and_the_atoms_with_the_most_spin_or_contact_density": [{"nucleus": "¹H of atom 167", "neighbours_(and_how_many_O_each_metal_has)": "Zn at 1.65 Å (4 O), Zn at 2.11 Å (3 O), In at 2.25 Å (3 O); nearest O at 2.65 and 2.71 Å", "spin_in_s,_p_and_d": {"r²SCAN": "0.042 0.003 0.000", "LAK": "0.036 0.004 0.000", "HSE06": "0.041 0.003 0.000"}, "isotropic_coupling_MHz": {"r²SCAN": 165, "LAK": 141, "HSE06": 158}, "principal_values_MHz": {"r²SCAN": [157, 158, 179], "LAK": [133, 133, 157], "HSE06": [150, 151, 174]}}, {"nucleus": "¹¹⁵In of atom 16", "neighbours": "O at 2.09, 2.14 and 2.17 Å; H at 2.25 Å; nearest metal Zn at 2.79 Å", "from_the_defect_Å": 1.63, "in_the_perfect_film": "O at 2.06, 2.06, 2.10, 2.15 and 2.34 Å; nearest metal Ga at 3.00 Å", "moved_from_there_Å": 0.55, "spin_in_s,_p_and_d": {"r²SCAN": "0.128 0.060 0.004", "LAK": "0.138 0.070 0.000", "HSE06": "0.157 0.062 0.006"}, "isotropic_coupling_MHz": {"r²SCAN": 4147, "LAK": 4251, "HSE06": 4524}, "principal_values_MHz": {"r²SCAN": [4079, 4085, 4278], "LAK": [4173, 4178, 4401], "HSE06": [4450, 4454, 4669]}}, {"nucleus": "⁶⁷Zn of atom 56", "neighbours": "O at 2.07, 2.08, 2.10 and 2.15 Å; H at 1.65 Å; nearest metal Zn at 2.74 Å", "from_the_defect_Å": 1.65, "in_the_perfect_film": "O at 1.99, 2.07, 2.12, 2.17 and 2.21 Å; nearest metal Zn at 2.75 Å", "moved_from_there_Å": 0.55, "spin_in_s,_p_and_d": {"r²SCAN": "0.047 0.032 0.009", "LAK": "0.050 0.034 0.006", "HSE06": "0.049 0.033 0.007"}, "isotropic_coupling_MHz": {"r²SCAN": 218, "LAK": 217, "HSE06": 216}, "principal_values_MHz": {"r²SCAN": [210, 213, 230], "LAK": [210, 213, 229], "HSE06": [209, 211, 228]}}, {"nucleus": "⁶⁷Zn of atom 61", "neighbours": "O at 1.92, 1.96 and 1.99 Å; H at 2.11 Å; nearest metal In at 2.79 Å", "from_the_defect_Å": 2.11, "in_the_perfect_film": "O at 1.94, 1.98, 1.99 and 2.07 Å; nearest metal Zn at 2.84 Å", "moved_from_there_Å": 0.22, "spin_in_s,_p_and_d": {"r²SCAN": "0.029 0.030 0.013", "LAK": "0.031 0.034 0.012", "HSE06": "0.030 0.032 0.012"}, "isotropic_coupling_MHz": {"r²SCAN": 133, "LAK": 135, "HSE06": 133}, "principal_values_MHz": {"r²SCAN": [125, 129, 146], "LAK": [125, 129, 149], "HSE06": [124, 128, 146]}}, {"nucleus": "¹⁷O of atom 155", "neighbours_(and_how_many_O_each_metal_has)": "Ga at 1.93 Å (4 O), Ga at 1.99 Å (5 O), Zn at 2.11 Å (5 O), In at 2.17 Å (3 O)", "from_the_defect_Å": 3.02, "in_the_perfect_film": "Ga at 1.92 Å (4 O), Ga at 2.00 Å (5 O), Zn at 2.09 Å (5 O), In at 2.15 Å (5 O)", "moved_from_there_Å": 0.15, "spin_in_s,_p_and_d": {"r²SCAN": "0.005 0.039 0.000", "LAK": "0.005 0.042 0.000", "HSE06": "0.005 0.041 0.000"}, "isotropic_coupling_MHz": {"r²SCAN": -44.0, "LAK": -43.6, "HSE06": -45.5}, "principal_values_MHz": {"r²SCAN": [-36.2, -36.3, -59.5], "LAK": [-35.7, -35.9, -59.1], "HSE06": [-36.9, -37.1, -62.5]}}, {"nucleus": "¹⁷O of atom 159", "neighbours_(and_how_many_O_each_metal_has)": "Zn at 1.98 Å (4 O), In at 2.11 Å (6 O), In at 2.14 Å (3 O), Zn at 2.22 Å (4 O)", "from_the_defect_Å": 3.5, "in_the_perfect_film": "Zn at 2.01 Å (4 O), In at 2.10 Å (5 O), Zn at 2.11 Å (4 O), In at 2.14 Å (6 O)", "moved_from_there_Å": 0.06, "spin_in_s,_p_and_d": {"r²SCAN": "0.007 0.037 0.000", "LAK": "0.007 0.039 0.000", "HSE06": "0.008 0.038 0.000"}, "isotropic_coupling_MHz": {"r²SCAN": -67.8, "LAK": -66.0, "HSE06": -73.3}, "principal_values_MHz": {"r²SCAN": [-60.5, -60.8, -82.0], "LAK": [-59.0, -59.0, -80.0], "HSE06": [-65.3, -65.6, -88.9]}}, {"nucleus": "¹¹⁵In of atom 0", "neighbours": "O at 2.11, 2.15, 2.17, 2.17, 2.21 and 2.34 Å; nearest metal Zn at 3.06 Å", "from_the_defect_Å": 5.49, "in_the_perfect_film": "O at 2.14, 2.14, 2.16, 2.17, 2.22 and 2.38 Å; nearest metal Zn at 3.05 Å", "moved_from_there_Å": 0.02, "spin_in_s,_p_and_d": {"r²SCAN": "0.007 0.003 0.001", "LAK": "0.006 0.003 0.001", "HSE06": "0.007 0.004 0.001"}, "isotropic_coupling_MHz": {"r²SCAN": 217, "LAK": 175, "HSE06": 191}, "principal_values_MHz": {"r²SCAN": [213, 213, 225], "LAK": [171, 171, 184], "HSE06": [186, 187, 200]}}], "ESR_pattern's_standard_deviation_mT": {"whole": {"r²SCAN": 426.4, "LAK": 436.8, "HSE06": 464.9}, "without_the_nucleus_that_adds_most": {"r²SCAN": 25.7, "LAK": 20.8, "HSE06": 21.7}}, "run_times": ["r²SCAN single point with spin, and hyperfine couplings, in VASP (168 atoms): 2,448 s on 16 vCPUs (AMD EPYC).", "LAK single point with spin, and hyperfine couplings, in VASP (168 atoms): 2,416 s on 16 vCPUs (AMD EPYC).", "HSE06 single point with spin, and hyperfine couplings, in VASP (168 atoms): 3,196 s on 32 vCPUs (Intel Xeon)."]}